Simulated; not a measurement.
{"formula": "NiPdTe2", "space_group": "Immm", "property": "one free layer's structure and bands, and the energy to peel it off the crystal", "method": {"name": "r²SCAN+rVV10", "program": "dft", "known_error": "Layers with moments or a Hubbard U are all but untested against measurement, and in our tests of r²SCAN+rVV10 on others its exfoliation energies lay within the wide scatter of measurements for three crystals and 35% under the one measurement for a fourth, and of gapless layers only graphene has been compared, whose work function it put 0.3 eV too low."}, "notes": ["The layer's values leave out spin–orbit coupling.", "The free layer keeps the order of spins that it has within the crystal, though the crystal as a whole is antiferromagnetic, and no other was tried.", "r²SCAN can give a metal moments that the real one lacks, so the layer's may be false, and so may the bands that it has with them.", "The shortest contact between the crystal's layers is Te–Te.", "The layer was relaxed with about 14 Å of vacuum between its images, keeping its symmetry, and wasn't tested for distortions or unstable vibrations. Its cell is converged to about 0.3% by its stress, with any steps made between relaxations in fixed cells.", "The space group and the ground state are the bulk crystal's, as are the sizes of the errors in the later notes, though their warnings about the method hold for the layer too.", "The remaining notes are on the crystal's structure and ground state.", "r²SCAN+rVV10 can give a metal moments that are too large, or that the real one lacks, and can choose the wrong order."], "structure": {"free_layer": {"layer_group_in_its_standard_setting": "pmmm", "cell": {"a": 3.669, "b": 3.99, "gamma": 90.0}, "columns": ["element", "x", "y", "height_Å", "moment_within_its_sphere_μB"], "atoms": [["Ni", 0.0, 0.0, 0.0, 0.67], ["Pd", 0.5, 0.5, 0.0, 0.2], ["Te", 0.5, 0.0, -1.76, 0.07], ["Te", 0.5, 0.0, 1.76, 0.07]], "relaxed_in": "r²SCAN+rVV10"}, "bulk_crystal": {"cell": {"a": 3.692, "b": 4.028, "c": 12.2}, "sites": [["Ni", "2a", 0, 0, 0], ["Pd", "2c", 0.5, 0.5, 0], ["Te", "4j", 0.5, 0, 0.1431]], "relaxed_in": "r²SCAN+rVV10", "starting_structure": "a calculated one from the Alexandria database"}}, "values": {"exfoliation_energy_meV_per_Å2": 30.3, "exfoliation_energy_meV_per_atom": 112, "layer_band_gap_eV": 0.0, "layer_states_at_fermi_level_per_eV_per_atom": 0.42, "layer_work_function_eV": 4.49, "layer_magnetic_order": "ferromagnetic", "layer_net_moment_μB_per_formula_unit": 1.1, "layer_thickness_between_outermost_nuclei_Å": 3.52, "layer_strain_when_freed_percent": {"least": -0.9, "greatest": -0.6}, "layer_spacing_in_the_crystal_Å": 6.1, "shortest_contact_between_layers_Å": 3.78}, "ground_state": {"method": "r²SCAN+rVV10", "program": "dft", "energy_above_hull_meV_per_atom": 84, "magnetic_order": "antiferromagnetic"}, "run_times": {"this_property": ["r²SCAN+rVV10 single point, 3 runs (8 atoms, 1,260 k-points, spin-polarised): 17 to 59 s each on 16 vCPUs (AMD EPYC), summing to 1.9 min.", "r²SCAN+rVV10 single point, 2 runs (4 atoms, 210 k-points, spin-polarised, cell with vacuum): 35 to 64 s each on 4 vCPUs (Intel Xeon).", "r²SCAN+rVV10 relaxation in a fixed cell, 4 runs (4 atoms, 210 k-points, spin-polarised, cell with vacuum): from 11 s (2 steps) to 29 s (4 steps) on 16 vCPUs, summing to 63 s.", "r²SCAN+rVV10 single point with band energies (4 atoms, 210 k-points, bands at 186 k-points, spin-polarised, cell with vacuum): 14 s on 16 vCPUs (AMD EPYC).", "Together these used 58 vCPU-minutes."]}}